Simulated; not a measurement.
{"formula": "VOF3", "space_group": "P2_12_12_1", "property": "electric field gradients and quadrupole couplings", "method": {"name": "r²SCAN+rVV10", "program": "dft", "known_error": "In our tests on 74 crystals, 83 quadrupole couplings of various elements lay typically 10% from the measured ones, and within 25% four times in five, though small ones can be far off."}, "notes": ["The gradients are for atoms at rest. Vzz is the tensor's principal value of largest size. A coupling is the size of eQVzz/h, for the isotope's tabulated quadrupole moment Q (Stone, IAEA, INDC(NDS)-0833, 2021). A site's number counts its element's sites in the structure's order.", "The remaining notes are on the crystal's structure and ground state.", "In our tests on thirteen oxides of pentavalent V, the gap in r²SCAN was from 13% narrower than the measured one to 30% wider, and more often wider."], "caution": "Some of these results are doubtful; see the notes after them.", "structure": {"cell": {"a": 5.52, "b": 4.733, "c": 8.937}, "sites": [["V", "4a", 0.1809, 0.1014, 0.1095], ["O", "4a", 0.1378, 0.7408, 0.4973], ["F", "4a", 0.0956, 0.3832, 0.2349], ["F", "4a", 0.1223, 1.0527, 0.7334], ["F", "4a", 0.1095, 0.7975, 0.011]], "relaxed_in": "r²SCAN+rVV10", "starting_structure": "a calculated one from the Materials Project"}, "values": {"sites": {"V": {"Vzz_1e21_V_per_m2": 4.81, "asymmetry": 0.94, "Vzz_axis": "at 75° to its shortest bond (to O)", "isotope": "51V", "quadrupole_coupling_size_MHz": 6.04, "highest_NQR_line_MHz": 1.17}, "O": {"Vzz_1e21_V_per_m2": -2.48, "asymmetry": 0.69, "isotope": "17O", "quadrupole_coupling_size_MHz": 1.54, "highest_NQR_line_MHz": 0.428}, "F1": {"Vzz_1e21_V_per_m2": 10.8, "asymmetry": 0.21}, "F2": {"Vzz_1e21_V_per_m2": 8.11, "asymmetry": 0.37}, "F3": {"Vzz_1e21_V_per_m2": 8.87, "asymmetry": 0.44}}}, "ground_state": {"method": "r²SCAN+rVV10", "program": "dft", "energy_above_hull_meV_per_atom": 6, "magnetic_order": "none"}, "notes_on_the_results": {"notes": ["By Löwdin's projections, V's d orbitals hold 3.05 electrons, and dxy + dx²−y² − (dxz + dyz)/2 − dz² is +0.14, with z along the axis of Vzz. These counts move charge from anions to cations, so they compare only between sites with like neighbours, and to about 0.03 electron. A positive imbalance makes Vzz more positive, but uneven p orbitals, which aren't counted, often outweigh it.", "Where the asymmetry is near 1, Vzz's sign and axis say little.", "The remaining notes are on the crystal's structure and ground state.", "The crystal's relaxation moved far from the starting structure.", "The crystal's strongest bonds, judged by their lengths, formed chains before its relaxation, and now form a three-dimensional network.", "The crystal lies 6 meV per atom above another structure of this formula, one from our own calculations in space group P2_1/c."]}, "run_times": {"this_property": ["r²SCAN+rVV10 single point with electric field gradients (20 atoms, 180 k-points): 15 s on 16 vCPUs (AMD EPYC).", "r²SCAN+rVV10 single point (20 atoms, 180 k-points): 15 s on 16 vCPUs (AMD EPYC).", "Together these used 8.0 vCPU-minutes."]}}